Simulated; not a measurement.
{"formula": "La3Au4Ge2", "space_group": "C2/m", "property": "relaxed structure and formation energy", "method": {"name": "r²SCAN", "program": "our DFT code", "known_error": "On alloys and other crystals with few anions or none in our tests, it missed measured formation enthalpies by 0.05 eV per atom and volumes by 1.5% on average. Its competing phases and elements may have used any of our builds. Put on one zero, their energies agreed within 0.13 meV per atom in nine of ten, but about one magnetic run in fifty ended in another state."}, "notes": ["A learned potential took the relaxation's first steps, and DFT finished it. No distortion of lower symmetry was looked for, except any that an order of spins or orbitals brings, so the crystal may be unstable against one.", "The values with spin–orbit coupling rest on a further run, with no atom moved. All the others leave it out. In our tests on six compounds, our DFT code and VASP differed by 0.01 eV per atom on average in the coupling's effect on the formation energy.", "The hull is built from a list of measured and predicted phases of these elements, in the same method. Most of those were relaxed by a learned potential and then loosely by DFT, which in a few left the potential's cell as it was.", "In our tests the cohesive energies of 22 transition metals missed by 0.4 eV per atom on average, and a compound carries its elements' errors in proportion.", "The states at the Fermi level are averaged over about 0.1 eV.", "A label such as La1 counts that element's sites, in the structure's order.", "The formation energy is relative to double hcp La, fcc Au and diamond Ge.", "Our list of phases has no other structure of this formula, so none was compared."], "structure": {"cell": {"a": 11.27, "b": 4.537, "c": 8.981, "beta": 109.28}, "sites": [["La", "2a", 0, 0, 0], ["La", "4i", 0.3355, 0, 0.3348], ["Au", "4i", 0.0583, 0, 0.3856], ["Au", "4i", 0.2836, 0, 0.9364], ["Ge", "4i", 0.393, 0, 0.7221]], "relaxed_in": "r²SCAN", "before_relaxation": {"source": "a calculated one from the Alexandria database", "space_group": "C2/m", "cell": {"a": 11.303, "b": 4.58, "c": 9.013, "beta": 110.09}, "sites": [["La", "2a", 0, 0, 0], ["La", "4i", 0.3352, 0, 0.3346], ["Au", "4i", 0.0593, 0, 0.3866], ["Au", "4i", 0.2853, 0, 0.9381], ["Ge", "4i", 0.3922, 0, 0.721]]}}, "values": {"formation_energy_eV_per_atom": -0.938, "energy_above_hull_meV_per_atom": 7, "cohesive_energy_eV_per_atom": 4.63, "band_gap_eV": 0.0, "states_at_fermi_level_per_eV_per_atom": 0.24, "unenhanced_sommerfeld_coefficient_mJ_per_K2_per_mol_of_atoms": 0.56, "density_g_per_cm3": 10.34, "volume_Å3_per_atom": 24.08, "magnetic_order": "none", "formation_energy_with_spin_orbit_eV_per_atom": -0.958, "band_gap_with_spin_orbit_eV": 0.0, "states_at_fermi_level_with_spin_orbit_per_eV_per_atom": 0.24, "dimensions_of_bonding": 3, "is_polar": false, "nearest_neighbours_Å": {"Au–Ge": 2.59, "La–Au": 3.24, "La–Ge": 3.26}, "neighbours": {"La1": "8 Au (4 at 3.24, 2 at 3.30 and 2 at 3.43 Å), 4 Ge at 3.29 Å and 2 La at 3.98 Å", "La2": "4 Ge (1 at 3.26, 1 at 3.32 and 2 at 3.34 Å), 8 Au (2 at 3.27, 5 at 3.30 and 1 at 3.43 Å) and 2 La at 3.91 and 3.98 Å", "Au1": "2 Ge at 2.59 Å, 1 Au at 2.78 Å and 6 La at 3.30 Å", "Au2": "1 Ge at 2.61 Å, 2 Au at 2.76 Å and 6 La (2 at 3.24, 2 at 3.27 and 2 at 3.43 Å)", "Ge": "3 Au (2 at 2.59 and 1 at 2.61 Å) and 6 La at 3.26 to 3.34 Å"}, "lowest_mixture_of_other_formulas": [{"formula": "LaAuGe", "space_group": "P6_3mc", "share_of_atoms": 0.667, "formation_energy_eV_per_atom": -0.977, "structure_is_from": "the Materials Project"}, {"formula": "LaAu2", "space_group": "Imma", "share_of_atoms": 0.333, "formation_energy_eV_per_atom": -0.883, "structure_is_from": "the Materials Project"}], "energy_above_that_mixture_meV_per_atom": 7}, "notes_on_the_results": {"notes": ["The relaxed crystal is itself among the listed phases, one from Alexandria.", "No lower state came from starting with parallel spins."]}, "run_times": {"relaxation_and_ground_state": ["The learned potential PET-MAD, first guess at the structure, which DFT may not use (9 atoms): 15 s on 4 vCPUs (AMD EPYC).", "Our DFT code, r²SCAN single point, 2 runs (9 atoms): 13 s (180 k-points, light settings) and 18 s (50 k-points, spin-polarised) on 4 vCPUs (AMD EPYC).", "Our DFT code, r²SCAN single point, 3 runs (9 atoms): from 10 s (180 k-points, spin-polarised, light settings) to 14 s (480 k-points) on 16 vCPUs (AMD EPYC), summing to 35 s.", "Our DFT code, r²SCAN relaxation (9 atoms, 192 k-points, 5 steps): 18 s on 16 vCPUs (AMD EPYC).", "Our DFT code, r²SCAN single point with band energies (9 atoms, 240 k-points, bands at 264 k-points): 20 s on 16 vCPUs (AMD EPYC).", "Our DFT code, r²SCAN single point with density of states (9 atoms, 100 k-points, 800-point k-mesh for the density of states): 15 s on 16 vCPUs (AMD EPYC).", "Our DFT code, r²SCAN+SOC single point with density of states (9 atoms, 100 k-points, 800-point k-mesh for the density of states): 56 s on 16 vCPUs (AMD EPYC).", "Together these used 41 vCPU-minutes."]}}